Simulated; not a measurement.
{"fragment": "Hf(NH)F", "formula": "HfHNF", "face": "HfN(100)", "about": "Part of a network of reactions for the thermal atomic layer deposition of HfN on itself. The slab was cut from the crystal at rev-vdW-DF2's lattice (a = 4.529 Å), and is 6.9 Å thick, with its lowest 50% of atoms held and Hf and N outermost. In rev-vdW-DF2 it had the lowest surface energy of 6 endings with the film's own formula, of 6 low-index faces that aren't polar, each in its smallest cell. In rev-vdW-DF2's tests of this slab with Cl, CO and an adatom, a finer k-mesh than the energies' moved an energy of adsorption by up to 0.02 eV (1.1%), a wider cell (where the site was the same) by 0.01 eV (0.6%), and more held layers by 0.07 eV (3.0%), where the percentages are of those energies' mean size. Its low work function can bring the program's warning of density in the vacuum, but 7.5 Å more vacuum moved the energies of NH₃, NH₂ and Br by at most 0.001 eV (0.1% of their binding). Vibrations are taken on a rigid slab, so by the reduced mass the stretch of a bond to one of its N, other than H's, can be a quarter or more too low.", "method": "Plane-wave PAW DFT. rev-vdW-DF2 made the structures and vibrations, from starts that learned potentials proposed, and r²SCAN+rVV10, optB88-vdW and RPBE are single points on those structures. optB88-vdW is close kin to rev-vdW-DF2, so their agreement shows little, and RPBE has no dispersion, so it binds large fragments too weakly. A star marks what is adsorbed. Each fragment is alone in its cell on a clean face, where a film that grows is crowded and rough. Energies are electronic, with no zero-point energy unless they say so. The slab is Hf40N40, with its lowest 40 atoms held, in a cell of 1.03 nm² by 25 Å, with a dipole correction. Its k-mesh is 2×2 shifted for structures and 3×3 for energies, which are extrapolated from a Gaussian smearing of 0.2 eV. Each energy had a search for lower electronic states. rev-vdW-DF2's also tested for a magnet, and the other methods have spin only where it found one. Free molecules and solids were relaxed in rev-vdW-DF2 too, in cells and meshes of their own, and each method has one cutoff for them and the slab. Atoms count as bonded within 1.22 times the sum of their covalent radii plus 0.1 Å, and hollows of different stacking aren't told apart. Wavenumbers are with the slab held still, so by the reduced mass the stretch of a bond to one of its atoms is too low, by up to about half where that atom is much the lighter.", "search": "The learned potential PET-MAD relaxed 112 starts, which were made by docking it at random sites. It then tried 64 changes to the lowest. Another learned potential relaxed 144 more starts. DFT relaxed 2 of the proposed structures.", "known_errors": ["Against 9 binding energies of H, O and small molecules on Ru, Rh and Ir, derived from measurements, the mean absolute error was 0.33 eV (29% of the mean size) in rev-vdW-DF2, 0.49 (43%) in r²SCAN+rVV10, 0.33 (29%) in optB88-vdW and 0.29 (25%) in RPBE. In rev-vdW-DF2, all of them were too strong. RPBE's error is mostly that of NH₃ and two alkanes, which it binds too weakly or not at all. In rev-vdW-DF2, 7 differences between them of over 0.2 eV (0.61 on average) were 25% off, and 100% had the right sign. So rev-vdW-DF2 missed our pass mark (0.2 eV and 25%, with differences under 50% off and 85% right in sign). Trends between faces are barely tested. No measured case had a halogen, a precursor or a large ligand, or was on Mo or a compound.", "In all 26 whole reactions that were checked against tabulated enthalpies (of metal halides, carbonyls and RuO₄), all four methods put the way from the gaseous precursor to the film too far uphill, by a mean 1.6 to 1.9 eV a molecule (47% to 57% of the mean size). Their spread doesn't show this error, and how it's shared among the steps is unknown.", "A random 75 early fragments were searched again, about three times as hard and from another seed. In rev-vdW-DF2 that found a state over 0.1 eV lower (3% of a mean formation energy) in 6 of them, by at most 0.8 eV. The larger ones among them had had about 50 to 65 starts on PET-MAD, where later ones have 112."], "formation_energy_eV": {"reaction": "Hf(solid) + HF(g) + NH3(g) → Hf(NH)F* + 1.5 H2(g)", "rev-vdW-DF2": -3.23, "r²SCAN+rVV10": -3.62, "optB88-vdW": -3.57, "RPBE": -2.46, "range": "1.16 eV, 36% of their mean size (0.39 eV without RPBE)", "signs": "agree"}, "in_rev-vdW-DF2": {"bonded": "Hf to 4 Hf and 1 N; F to 1 Hf; N to 1 Hf", "bonds_to_the_slab_Å": {"Hf1–N(s)": [2.05], "Hf1–Hf(s)": [3.06, 3.13, 3.15, 3.15], "F2–Hf(s)": [2.22], "N3–Hf(s)": [2.16]}, "own_bonds_Å": {"Hf1–F2": 2.12, "Hf1–N3": 1.98, "N3–H4": 1.02}, "bader_charge_e": -0.63, "bader_charges_e": {"Hf1": 1.32, "F2": -0.81, "N3": -1.49, "H4": 0.34}, "work_function_eV": {"clean": 2.87, "with_it": 3.17}, "d_band_centre_of_the_bonded_atoms_when_clean_eV": 1.44, "largest_move_of_a_slab_atom_Å": 0.25, "wavenumbers_cm-1": "66 97 139 151 167 256 397 409 441 586 651 3439", "poses_and_their_eV_above_it_on_the_structures_mesh": [["Hf to 4 Hf and 1 N; F to 1 Hf; N to 1 Hf", 0.0], ["Hf to 4 Hf and 1 N; N to 1 Hf", 0.27]], "structure_Å": "Hf1 0.00 0.00 2.04; F2 1.89 -0.95 2.16; N3 -1.77 0.88 2.21; H4 -2.48 1.23 2.85; Hf(s) 1.04 2.11 -0.06; Hf(s) 2.09 -1.05 -0.05; Hf(s) -2.11 1.06 0.09; Hf(s) -1.07 -2.10 -0.06; N(s) -0.01 0.01 -0.01"}, "run_times": ["a search for a fragment's poses with the learned potential PET-MAD (84 atoms): 709 s on 16 vCPUs (Intel Xeon).", "relaxations with a learned potential, and not DFT (84 atoms): 20 s on one shared H100.", "rev-vdW-DF2 relaxation of a slab, 3 runs (80 to 84 atoms): 41 to 235 s each on 16 vCPUs (AMD EPYC).", "rev-vdW-DF2 single point on a slab, with a search for lower electronic states, 3 runs (80 to 84 atoms): 50 to 861 s each on 16 vCPUs (AMD EPYC, Intel Xeon).", "r²SCAN+rVV10 single point on a slab, with a search for lower electronic states, 2 runs (80 to 84 atoms): 185 to 243 s each on 16 vCPUs (AMD EPYC, Intel Xeon).", "optB88-vdW single point on a slab, with a search for lower electronic states, 2 runs (80 to 84 atoms): 68 to 106 s each on 16 vCPUs (AMD EPYC).", "RPBE single point on a slab, with a search for lower electronic states, 2 runs (80 to 84 atoms): 60 to 91 s each on 16 vCPUs (AMD EPYC, Intel Xeon).", "rev-vdW-DF2 force constants of an adsorbate by finite differences in the DFT code (84 atoms): 953 s on 16 vCPUs (Intel Xeon)."]}